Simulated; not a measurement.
{"formula": "Sc5Cu2Te", "space_group": "I4/mcm", "property": "electric field gradients and quadrupole couplings", "method": {"name": "r²SCAN", "program": "dft", "known_error": "In our tests on 74 crystals, 83 quadrupole couplings of various elements lay typically 10% from the measured ones, and within 25% four times in five, though small ones can be far off."}, "notes": ["The gradients are for atoms at rest. Vzz is the tensor's principal value of largest size. A coupling is the size of eQVzz/h, for the isotope's tabulated quadrupole moment Q (Stone, IAEA, INDC(NDS)-0833, 2021). A site's number counts its element's sites in the structure's order.", "Spin–orbit coupling is left out, which can move the gradients at and beside Te. In our tests it moved some heavy elements' by next to nothing, and Bi's in Bi₂Se₃ by over half."], "caution": "Some of these results are doubtful; see the notes after them.", "structure": {"cell": {"a": 7.422, "c": 11.887}, "sites": [["Sc", "4c", 0, 0, 0], ["Sc", "16l", 0.1539, 0.6539, 0.1383], ["Cu", "8h", 0.3672, 0.8672, 0], ["Te", "4a", 0, 0, 0.25]], "relaxed_in": "r²SCAN", "starting_structure": "a calculated one from the Alexandria database"}, "values": {"sites": {"Sc1": {"Vzz_1e21_V_per_m2": 6.95, "asymmetry": 0.0, "isotope": "45Sc", "quadrupole_coupling_size_MHz": 37.0, "highest_NQR_line_MHz": 7.93}, "Sc2": {"Vzz_1e21_V_per_m2": 1.44, "asymmetry": 0.74, "isotope": "45Sc", "quadrupole_coupling_size_MHz": 7.67, "highest_NQR_line_MHz": 1.55}, "Cu": {"Vzz_1e21_V_per_m2": 4.14, "asymmetry": 0.37, "Vzz_axis": "along c", "isotope": "63Cu", "quadrupole_coupling_size_MHz": 22.0, "highest_NQR_line_MHz": 11.3}, "Te": {"Vzz_1e21_V_per_m2": -3.38, "asymmetry": 0.0}}}, "ground_state": {"method": "r²SCAN", "program": "dft", "energy_above_hull_meV_per_atom": 2, "magnetic_order": "none"}, "notes_on_the_results": {"notes": ["By Löwdin's projections, Cu's d orbitals hold 9.64 electrons, and dxy + dx²−y² − (dxz + dyz)/2 − dz² is −0.02, with z along the axis of Vzz. These counts move charge from anions to cations, so they compare only between sites with like neighbours, and to about 0.03 electron. A positive imbalance makes Vzz more positive, but uneven p orbitals, which aren't counted, often outweigh it.", "At Sc1, Sc2 and Te, a coarser mesh of k-points may change the gradient by up to a quarter, or by 0.04 × 10²¹ V/m² where it is small."]}, "run_times": {"this_property": ["r²SCAN single point with electric field gradients, 2 runs (16 atoms): 12 s (7×7×7 k-mesh) and 16 s (600 k-points) on 16 vCPUs (AMD EPYC).", "r²SCAN single point (16 atoms, 7×7×7 k-mesh): 14 s on 16 vCPUs (AMD EPYC).", "Together these used 11 vCPU-minutes."]}}